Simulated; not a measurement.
{"material": "amorphous SiO₂/largely crystalline HfO₂ with an oxide layer of 75% Tb and 25% Mg", "family": "dipole layers between amorphous silica and largely crystalline hafnia", "design": {"dopant": "Tb", "codopant": "Mg", "share": 25}, "added_cations_1e14_per_cm2": {"Mg": 1.81, "Tb": 5.44}, "method": "Learned potentials made this structure. NEP89 quenched the two films, and PET-MAD relaxed them, and then, with every mass set to 25 u, melted the middle of the stack at 5000 K, held it at 3200 K for 4.5 ps, cooled it to 1400 K in 9 ps and then to 100 K, and relaxed it. r²SCAN in our DFT code at 500 eV (PAW, Γ point, dipole correction) then relaxed it for up to 12 steps, towards 0.12 eV/Å. Atoms tagged 0 stayed where the potentials put them, and those tagged 2 moved as one body. The undoped stacks' and crystalline oxides' values were calculated beforehand in our DFT code, with the same PAW files. A threshold shift is the vacuum step of a blank, which is the same stack with a layer of HfO₂, less this stack's. The learned potential is poor for open 4f shells, so it melted Y in place of Tb, and only the DFT relaxation tells the two apart. There Tb is trivalent, with its 4f electrons held in the core, so their levels are left out of the gap.", "check_against_measurements": "This method missed its check: for six elements, differences between mean shifts were 0.32 V off, where 0.25 was allowed and predicting no change gives 0.44. That supports a large change's direction, and not its size. The other quantities are unchecked. No measured shift was compared for Tb.", "limits": "There is no silicon channel, gate metal or fixed charge, and the layer was put at the interface by hand. The potentials have no explicit long-range electrostatics. PET-MAD's energies favour large dipoles more than r²SCAN's do, so it probably exaggerates differences between layers. The slab's free faces can set its gap. The melt's height is fixed by an assumed volume for each oxide, which the added thickness mostly repeats.", "note": "This is one small glass. Its step scatters from glass to glass by 0.6 to 1.2 V, depending on the layer, so only the mean of many is a prediction. A state's shares are as our DFT code divides it among the atoms, and another division would give other shares.", "caution": "Some of these results are doubtful; see the notes after them.", "zero_of_the_shifts": "The blank only adds HfO₂ to HfO₂, which should shift nothing, yet its vacuum step lies 0.26 ± 0.05 V from that of the stack with no layer, for an unknown cause. So the zero of these shifts is unsure by about that much, and those from the blank were mostly more negative than the measured ones.", "threshold_shift_of_all_cells_V": {"mean": -0.389, "standard_error": 0.071, "cells": 128, "mean_from_the_stack_with_no_layer": -0.124}, "r2SCAN": {"vacuum_step_hafnia_less_silica_eV": -2.149, "slab_gap_eV": 3.501, "highest_filled_state_shares": {"Si": 0.04, "O": 0.94, "Hf": 0.0, "Tb": 0.0, "Mg": 0.01}, "lowest_empty_state_shares": {"Si": 0.0, "O": 0.4, "Hf": 0.6, "Tb": 0.0, "Mg": 0.0}, "threshold_shift_V": 0.283, "largest_force_left_eV_per_angstrom": 0.08, "dopants": {"Mg": {"effective_coordination_number": 3.3, "oxygen_bond_angstrom": 1.937, "share_of_its_oxygens_on_Si": 0.86, "share_of_its_oxygens_on_Hf": 0.14}, "Tb": {"effective_coordination_number": 5.72, "oxygen_bond_angstrom": 2.29, "share_of_its_oxygens_on_Si": 0.34, "share_of_its_oxygens_on_Hf": 0.66}}, "Si_O_Si_bridges": 43, "oxygens_on_one_Si": 10, "O_O_bonds": 0}, "structure_from_the_learned_potentials": {"cell_angstrom": [10.5, 10.5, 29.0], "elements": "Si O O O O Si O Si O O O O O O O O Si O O O O Si Si O Si Si Si Si O O O O O O O O O Si O O O Si Si O O O Si O Si Si Si Si O O Si O O O O O O O Si Si O O Si Si O Si O O O O O O O Hf O O O O O O Hf Hf Hf Hf Hf Hf Hf O O Hf Hf Hf Hf Hf Hf Hf Hf Hf Hf O O O O O Hf O O O Hf O O Hf O O O O O O O O O O O O O Hf O O Hf O O O O O Hf O O O O O Tb O O O Mg Tb O O Tb O Mg O Tb Tb O Tb O O O", "tags": "0000011001100101111111111000100010000001101111100111010010010100111111102211121211121211122221211111122122122111212211122212221222112222111221121111111111111111111", "positions_angstrom": [[9.438, 1.567, 7.37], [3.667, 6.087, 7.529], [10.252, 8.343, 5.749], [7.912, 2.169, 7.522], [0.241, 3.894, 8.651], [10.353, 6.596, 11.767], [2.594, 0.361, 12.208], [0.986, 3.529, 7.277], [6.335, 0.138, 7.284], [3.47, 6.199, 11.63], [3.035, 8.491, 12.97], [3.45, 8.221, 9.052], [4.907, 9.695, 5.392], [1.7, 2.156, 10.642], [9.073, 8.654, 8.248], [3.19, 2.806, 12.998], [4.297, 6.343, 15.524], [5.783, 9.909, 10.426], [0.435, 5.388, 10.871], [3.095, 6.275, 14.306], [1.07, 6.767, 12.935], [5.066, 6.174, 11.15], [7.245, 0.174, 13.058], [8.933, 6.286, 12.457], [9.902, 4.795, 9.714], [6.342, 1.71, 7.639], [2.511, 9.424, 8.462], [1.383, 8.343, 5.952], [7.44, 9.212, 12.367], [2.467, 2.821, 7.4], [5.47, 8.047, 7.332], [5.261, 2.635, 6.823], [8.74, 0.518, 13.613], [9.355, 0.16, 6.589], [1.267, 4.969, 6.603], [10.402, 2.577, 6.514], [9.43, 6.233, 8.989], [3.481, 10.419, 5.804], [10.253, 1.352, 8.763], [1.691, 10.267, 9.561], [5.212, 6.406, 9.542], [2.72, 5.62, 6.282], [2.286, 9.884, 13.406], [8.73, 4.028, 10.443], [6.152, 1.777, 9.255], [5.897, 4.978, 11.694], [2.922, 1.887, 11.724], [7.583, 8.795, 6.004], [6.082, 9.27, 6.469], [5.722, 1.047, 10.611], [2.721, 6.907, 12.84], [9.089, 7.692, 9.529], [2.229, 6.995, 5.519], [10.266, 0.543, 11.338], [9.071, 9.065, 6.66], [2.196, 9.582, 5.234], [0.351, 1.975, 13.611], [1.453, 8.596, 7.558], [3.56, 4.339, 5.616], [7.579, 7.902, 10.098], [3.37, 10.364, 7.444], [10.136, 7.921, 10.795], [4.518, 7.212, 8.341], [3.714, 2.834, 6.303], [6.352, 10.442, 14.398], [5.31, 7.525, 15.087], [10.272, 0.65, 12.966], [6.589, 8.661, 11.087], [0.66, 9.878, 13.633], [0.703, 0.989, 10.047], [4.283, 1.671, 10.88], [3.457, 1.497, 5.373], [0.254, 9.88, 21.74], [3.758, 2.106, 21.948], [5.511, 5.986, 19.539], [6.884, 0.847, 18.222], [9.078, 0.52, 19.596], [7.257, 0.634, 23.329], [5.48, 3.415, 20.118], [7.252, 9.88, 21.741], [8.471, 2.824, 16.137], [7.059, 3.723, 18.13], [1.99, 3.475, 20.115], [5.504, 7.041, 23.759], [7.231, 4.991, 19.68], [3.756, 0.632, 23.327], [6.943, 4.1, 15.846], [7.414, 9.73, 19.513], [2.013, 7.439, 18.006], [2.005, 8.471, 22.224], [9.005, 3.224, 22.244], [9.003, 4.598, 23.713], [2.006, 1.784, 23.764], [9.008, 7.124, 17.121], [5.505, 8.471, 22.224], [0.107, 9.72, 19.671], [2.179, 2.326, 18.414], [5.479, 2.366, 18.21], [1.062, 6.137, 15.357], [3.868, 4.895, 19.685], [3.662, 9.835, 19.554], [7.254, 5.89, 23.339], [3.754, 5.891, 23.338], [5.479, 9.086, 19.971], [9.004, 7.04, 23.759], [5.503, 9.845, 23.691], [9.657, 6.12, 15.234], [2.003, 4.598, 23.713], [5.506, 3.222, 22.245], [3.428, 6.431, 16.893], [7.464, 5.961, 16.523], [3.972, 1.199, 18.944], [0.254, 5.89, 23.337], [0.471, 6.044, 17.467], [3.753, 4.63, 21.759], [0.256, 0.634, 23.327], [8.971, 8.555, 20.195], [8.615, 8.394, 15.485], [1.455, 0.534, 18.902], [0.254, 4.632, 21.758], [5.504, 4.599, 23.713], [7.255, 4.632, 21.758], [2.014, 8.647, 20.075], [0.255, 2.109, 21.949], [9.008, 9.843, 23.692], [2.004, 7.04, 23.758], [2.126, 1.831, 16.443], [3.755, 7.354, 21.942], [0.254, 7.354, 21.941], [9.005, 8.469, 22.224], [8.916, 5.96, 19.029], [9.03, 3.615, 20.089], [2.007, 3.223, 22.244], [9.006, 1.783, 23.766], [7.254, 7.353, 21.941], [7.257, 2.108, 21.95], [0.226, 8.6, 18.015], [5.506, 2.503, 16.219], [0.221, 4.852, 19.418], [5.508, 1.783, 23.766], [2.006, 9.845, 23.692], [2.105, 5.957, 19.466], [3.178, 9.129, 17.769], [3.75, 9.879, 21.739], [1.42, 10.117, 16.471], [1.528, 7.975, 15.942], [3.763, 3.663, 18.07], [5.602, 7.607, 11.812], [7.735, 4.548, 11.994], [8.015, 10.3, 16.124], [7.444, 4.578, 14.033], [1.647, 4.25, 15.367], [0.08, 2.724, 15.572], [7.813, 8.756, 17.844], [4.755, 9.297, 14.609], [0.338, 3.324, 18.076], [7.723, 6.805, 14.233], [3.526, 3.114, 15.072], [6.684, 1.244, 11.962], [8.853, 2.239, 18.31], [3.055, 10.254, 14.782], [9.961, 0.698, 16.608], [4.945, 4.873, 15.426]]}, "structure_after_r2SCAN": {"cell_angstrom": [10.5, 10.5, 29.0], "elements": "Si O O O O Si O Si O O O O O O O O Si O O O O Si Si O Si Si Si Si O O O O O O O O O Si O O O Si Si O O O Si O Si Si Si Si O O Si O O O O O O O Si Si O O Si Si O Si O O O O O O O Hf O O O O O O Hf Hf Hf Hf Hf Hf Hf O O Hf Hf Hf Hf Hf Hf Hf Hf Hf Hf O O O O O Hf O O O Hf O O Hf O O O O O O O O O O O O O Hf O O Hf O O O O O Hf O O O O O Tb O O O Mg Tb O O Tb O Mg O Tb Tb O Tb O O O", "tags": "0000011001100101111111111000100010000001101111100111010010010100111111102211121211121211122221211111122122122111212211122212221222112222111221121111111111111111111", "positions_angstrom": [[9.438, 1.567, 7.37], [3.667, 6.087, 7.529], [10.252, 8.343, 5.749], [7.912, 2.169, 7.522], [0.241, 3.894, 8.651], [10.366, 6.622, 11.686], [2.501, 0.57, 12.178], [0.986, 3.529, 7.277], [6.335, 0.138, 7.284], [3.478, 6.247, 11.561], [2.883, 8.621, 12.642], [3.45, 8.221, 9.052], [4.907, 9.695, 5.392], [1.686, 2.238, 10.512], [9.073, 8.654, 8.248], [3.159, 3.051, 12.794], [4.28, 6.598, 15.442], [5.729, 9.866, 10.471], [0.453, 5.384, 10.844], [3.111, 6.539, 14.214], [1.063, 6.802, 12.869], [5.071, 6.122, 11.11], [7.238, 0.242, 13.016], [8.92, 6.362, 12.319], [9.903, 4.79, 9.7], [6.342, 1.71, 7.639], [2.511, 9.424, 8.462], [1.383, 8.343, 5.952], [7.377, 9.224, 12.427], [2.467, 2.821, 7.4], [5.47, 8.047, 7.332], [5.261, 2.635, 6.823], [8.745, 0.603, 13.518], [9.355, 0.16, 6.589], [1.267, 4.969, 6.603], [10.402, 2.577, 6.514], [9.43, 6.233, 8.989], [3.481, 10.419, 5.804], [10.253, 1.352, 8.763], [1.718, 10.279, 9.565], [5.263, 6.452, 9.53], [2.72, 5.62, 6.282], [2.305, 9.985, 13.285], [8.734, 4.023, 10.422], [6.156, 1.743, 9.246], [5.813, 4.835, 11.548], [2.899, 2.033, 11.604], [7.583, 8.795, 6.004], [6.082, 9.27, 6.469], [5.692, 1.021, 10.583], [2.714, 7.032, 12.708], [9.11, 7.702, 9.517], [2.229, 6.995, 5.519], [10.286, 0.556, 11.289], [9.071, 9.065, 6.66], [2.196, 9.582, 5.234], [0.307, 2.143, 13.445], [1.453, 8.596, 7.558], [3.56, 4.339, 5.616], [7.623, 7.957, 10.13], [3.37, 10.364, 7.444], [10.215, 7.954, 10.723], [4.518, 7.212, 8.341], [3.714, 2.834, 6.303], [6.365, 10.643, 14.378], [5.298, 7.78, 15.049], [10.284, 0.758, 12.894], [6.58, 8.639, 11.11], [0.686, 10.051, 13.662], [0.728, 1.008, 10.007], [4.265, 1.663, 10.828], [3.457, 1.497, 5.373], [0.151, 10.193, 21.471], [3.655, 2.419, 21.679], [5.432, 6.27, 19.283], [6.789, 1.092, 17.991], [8.977, 0.777, 19.342], [7.154, 0.947, 23.06], [5.382, 3.711, 19.859], [7.15, 10.193, 21.473], [8.358, 2.981, 15.904], [6.986, 3.981, 17.896], [1.901, 3.754, 19.851], [5.402, 7.354, 23.491], [7.15, 5.28, 19.419], [3.653, 0.946, 23.058], [6.882, 4.341, 15.654], [7.301, 9.985, 19.261], [1.948, 7.714, 17.801], [1.902, 8.784, 21.956], [8.903, 3.538, 21.975], [8.901, 4.912, 23.444], [1.904, 2.097, 23.495], [8.942, 7.364, 16.899], [5.402, 8.784, 21.955], [0.011, 10.008, 19.401], [2.104, 2.595, 18.157], [5.404, 2.63, 17.971], [0.987, 6.368, 15.134], [3.788, 5.184, 19.392], [3.546, 10.139, 19.297], [7.152, 6.204, 23.07], [3.652, 6.204, 23.069], [5.365, 9.371, 19.722], [8.902, 7.353, 23.49], [5.401, 10.158, 23.422], [9.585, 6.325, 15.051], [1.9, 4.912, 23.444], [5.403, 3.536, 21.976], [3.443, 6.665, 16.839], [7.407, 6.202, 16.337], [3.905, 1.484, 18.7], [0.152, 6.203, 23.068], [0.404, 6.315, 17.29], [3.65, 4.944, 21.49], [0.153, 0.947, 23.058], [8.888, 8.835, 19.933], [8.61, 8.635, 15.292], [1.44, 0.797, 18.721], [0.151, 4.945, 21.489], [5.402, 4.912, 23.444], [7.153, 4.946, 21.489], [1.916, 8.913, 19.804], [0.152, 2.422, 21.68], [8.905, 10.156, 23.423], [1.901, 7.353, 23.489], [2.078, 2.066, 16.198], [3.652, 7.667, 21.674], [0.151, 7.667, 21.672], [8.902, 8.783, 21.956], [8.84, 6.245, 18.822], [8.936, 3.909, 19.847], [1.904, 3.536, 21.975], [8.903, 2.096, 23.497], [7.152, 7.667, 21.672], [7.154, 2.422, 21.681], [0.161, 8.902, 17.741], [5.435, 2.726, 15.996], [0.155, 5.138, 19.166], [5.405, 2.096, 23.498], [1.903, 10.159, 23.424], [2.018, 6.237, 19.271], [3.151, 9.403, 17.507], [3.648, 10.192, 21.47], [1.346, 10.352, 16.205], [1.527, 8.159, 15.755], [3.681, 3.919, 17.801], [5.727, 7.476, 11.857], [7.684, 4.613, 11.889], [8.032, 10.574, 15.982], [7.387, 4.814, 13.866], [1.602, 4.51, 15.194], [-0.0, 2.997, 15.356], [7.713, 8.992, 17.615], [4.821, 9.616, 14.974], [0.268, 3.605, 17.82], [7.651, 7.071, 14.013], [3.483, 3.376, 14.876], [6.678, 1.263, 11.897], [8.782, 2.517, 18.089], [3.098, 10.333, 14.644], [9.952, 1.003, 16.471], [4.918, 5.131, 15.291]]}, "notes_on_the_results": {"known_limit": "Where our DFT code holds a lanthanide's 4f shell in the core, it uses pslibrary's PAW files with an added f projector. That projector was set by agreement with VASP, so a repeat in VASP isn't wholly independent. "}, "run_times": ["melt and quench of 2 cells with the learned potential PET-MAD, 64 runs (163 atoms): 2,876 to 5,284 s each on 4 vCPUs (AMD EPYC, Intel Xeon).", "r²SCAN relaxation in our DFT code, 128 runs (163 atoms): 132 to 1,214 s each on 16 vCPUs (AMD EPYC, Intel Xeon).", "HSE06 single point in our DFT code, 4 runs (163 atoms): 536 to 1,090 s each on 16 vCPUs (AMD EPYC, Intel Xeon)."]}